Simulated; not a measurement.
{"formula": "AuSbSe2", "space_group": "R-3m", "property": "effective masses", "method": {"name": "r²SCAN+rVV10 without spin–orbit coupling or phonons, as the bare bands' conductivity masses, averaged over each edge's carriers at 300 K", "program": "The DFT code and BoltzTraP2 26.3.1", "known_error": "In our tests against HSE06 with spin–orbit coupling, r²SCAN's mean masses were 8% off for the electrons of 12 semiconductors and 13% off for the holes of nine, which were mostly too light."}, "notes": ["A carrier's mass is the harmonic mean over directions.", "The distance to the next band is the least at one k-point, among the states within 0.1 eV of the edge.", "Spin–orbit coupling on its heavy atoms can change the masses markedly.", "Coordinates of k are in the reciprocal axes of the conventional cell.", "The remaining notes are on the crystal's structure and ground state.", "Without spin–orbit coupling, a narrow gap in r²SCAN+rVV10 of a compound of Sb, Te, Hg or Tl can be too wide as well as too narrow."], "caution": "Some of these results are doubtful; see the notes after them.", "structure": {"cell": {"a": 4.175, "c": 23.593}, "sites": [["Au", "3a", 0, 0, 0], ["Sb", "3b", 0, 0, 0.5], ["Se", "6c", 0, 0, 0.1011]], "relaxed_in": "r²SCAN+rVV10", "starting_structure": "a calculated one from the Alexandria database"}, "values": {"electron_mass_mₑ": 0.24, "electron_masses_by_direction_mₑ": {"in the ab plane": 0.22, "along c": 0.29}, "electron_density_of_states_mass_mₑ": 1.1, "effective_density_of_conduction_states_at_300_K_per_cm3": 2.9e+19, "conduction_bottom_at": "near k = (0.28, 0, 0.34)", "distance_to_the_next_conduction_band_eV": 1.05, "hole_mass_mₑ": 0.63, "hole_masses_by_direction_mₑ": {"in the ab plane": 0.76, "along c": 0.47}, "hole_density_of_states_mass_mₑ": 4.3, "effective_density_of_valence_states_at_300_K_per_cm3": 2.3e+20, "valence_top_at": "near k = (0.27, 0.27, 1.5)", "distance_to_the_next_valence_band_eV": 1.19}, "ground_state": {"method": "r²SCAN+rVV10", "program": "dft", "energy_above_hull_meV_per_atom": 182, "magnetic_order": "none"}, "notes_on_the_results": {"notes": ["HSE06 puts the conduction bottom at Γ, so the electrons' masses may differ from these.", "With spin–orbit coupling the conduction bottom is at Γ, so the electrons' masses may differ from these.", "The remaining notes are on the crystal's structure and ground state.", "Another structure of this formula, one built by analogy with a form of CuSbSe₂, in space group Pnma, lies 41 meV per atom below the crystal."]}, "run_times": {"this_property": ["r²SCAN+rVV10 single point with band energies, 5 runs (4 atoms, 242 k-points): from 6 s (bands at 2 k-points) to 19 s (bands at 278 k-points) on 4 vCPUs (AMD EPYC), summing to 62 s.", "r²SCAN+rVV10 single point with band energies, 2 runs (4 atoms, 242 k-points, bands at 320 k-points): 8 to 9 s each on 16 vCPUs (AMD EPYC).", "BoltzTraP2, band interpolation and Boltzmann transport (4 atoms, 2 bands, 669 irreducible k-points): 38 s on 4 vCPUs (AMD EPYC).", "Together these used 11 vCPU-minutes."]}}